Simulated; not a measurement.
{"formula": "Cu2Ga2SeS3", "space_group": "C2", "property": "Seebeck coefficient against doping and temperature", "of": {"carriers": "electrons"}, "method": {"name": "Boltzmann equation at a constant relaxation time, on r²SCAN's bands with spin–orbit coupling", "program": "The DFT code and BoltzTraP2 26.3.1"}, "notes": ["BoltzTraP2 interpolated the bands from 415 k-points that symmetry leaves distinct, and misses further points near the edges by about 1 meV.", "Each mass is that of one parabolic band with as many electrons and the same conductivity or Seebeck coefficient.", "The values without an axis are for grains of all orientations side by side. In so low a symmetry the axes are the conductivity's principal ones, which are found anew at each doping and temperature.", "While one sign of carrier conducts, the coefficient depends on how the relaxation time changes with energy, and not on its length. The second set of values has scattering in proportion to the density of states, which in doped crystals missed measurements by more, nearly always falling short, and sometimes had the wrong sign.", "Doping only moves the Fermi level in the static crystal's bands, which is crude at 10²¹ per cm³. Phonon drag and polarons are left out, and whether the crystal can be so doped or so heated isn't calculated.", "The remaining notes are on the crystal's structure and ground state.", "r²SCAN puts Cu's and Ag's filled d levels too high, so such a compound's gap is typically 0.6 to 1.1 eV too narrow, and can close."], "caution": "Some of these results are doubtful; see the notes after them.", "structure": {"cell": {"a": 11.926, "b": 5.38, "c": 5.397, "beta": 116.67}, "sites": [["Cu", "4c", 0.1324, 0, 0.8679], ["Ga", "4c", 0.1267, 0.4804, 0.3825], ["Se", "2a", 0, 0.7444, 0], ["S", "2b", 0, 0.2353, 0.5], ["S", "4c", 0.2498, 0.2355, 0.2522]], "relaxed_in": "r²SCAN", "starting_structure": "a calculated one from the Open Quantum Materials Database"}, "values": {"net_doping_per_cm3": [1e+18, 1e+19, 1e+20, 1e+21], "seebeck_coefficient_microvolt_per_K": {"300 K": [-258, -98, -28, null], "600 K": [-351, -169, -56, null], "900 K": [-409, -221, -86, null]}, "seebeck_coefficient_with_scattering_by_density_of_states_microvolt_per_K": {"300 K": [-206, -58, -4, null], "600 K": [-291, -113, -11, null], "900 K": [-343, -156, -22, null]}, "seebeck_coefficient_by_axis_microvolt_per_K": {"best conducting": {"300 K": [-258, -97, -27, null], "600 K": [-350, -168, -55, null], "900 K": [-408, -220, -84, null]}, "second": {"300 K": [-258, -98, -28, null], "600 K": [-351, -169, -56, null], "900 K": [-409, -222, -87, null]}, "third": {"300 K": [-258, -98, -28, null], "600 K": [-351, -169, -56, null], "900 K": [-410, -222, -87, null]}}, "conductivity_over_relaxation_time_1e18_per_ohm_m_s": {"300 K": [0.17, 1.5, 10, null], "600 K": [0.15, 1.4, 10, null], "900 K": [0.14, 1.3, 9.5, null]}, "conductivity_over_relaxation_time_by_axis_1e18_per_ohm_m_s": {"best conducting": {"300 K": [0.17, 1.6, 11, null], "600 K": [0.16, 1.5, 10, null], "900 K": [0.14, 1.3, 9.7, null]}, "second": {"300 K": [0.17, 1.5, 10, null], "600 K": [0.15, 1.4, 10, null], "900 K": [0.14, 1.3, 9.6, null]}, "third": {"300 K": [0.16, 1.5, 9.9, null], "600 K": [0.14, 1.4, 9.6, null], "900 K": [0.13, 1.2, 9.2, null]}}, "undoped_seebeck_coefficient_microvolt_per_K": {"600 K": -626, "900 K": -420}, "undoped_seebeck_coefficient_with_scattering_by_density_of_states_microvolt_per_K": {"600 K": -895, "900 K": -588}, "undoped_seebeck_coefficient_by_axis_microvolt_per_K": {"best conducting": {"600 K": -515, "900 K": -376}, "second": {"600 K": -649, "900 K": -428}, "third": {"600 K": -732, "900 K": -461}}, "undoped_conductivity_over_relaxation_time_1e18_per_ohm_m_s": {"600 K": 0.00013, "900 K": 0.0083}, "undoped_conductivity_over_relaxation_time_by_axis_1e18_per_ohm_m_s": {"best conducting": {"600 K": 0.00014, "900 K": 0.0088}, "second": {"600 K": 0.00012, "900 K": 0.0083}, "third": {"600 K": 0.00012, "900 K": 0.0078}}, "undoped_carriers_of_each_sign_per_cm3": {"600 K": 700000000000000.0, "900 K": 5.2e+16}, "fermi_level_above_the_conduction_band_bottom_eV": {"300 K": [-0.01, 0.09, 0.38, null], "600 K": [-0.08, 0.07, 0.36, null], "900 K": [-0.17, 0.02, 0.34, null]}, "conductivity_mass_in_electron_masses": {"300 K": [0.17, 0.18, 0.27, null], "600 K": [0.19, 0.2, 0.28, null], "900 K": [0.21, 0.22, 0.3, null]}, "seebeck_mass_in_electron_masses": {"300 K": [0.16, 0.16, 0.2, null], "600 K": [0.16, 0.17, 0.2, null], "900 K": [0.17, 0.18, 0.22, null]}, "highest_power_factor_over_relaxation_time_1e10_W_per_m_K2_s": {"300 K": 1.5, "600 K": 4.1, "900 K": 7.7}, "doping_at_that_power_factor_per_cm3": {"300 K": 5e+18, "600 K": 2e+19, "900 K": 2e+20}, "seebeck_coefficient_at_that_power_factor_microvolt_per_K": {"300 K": -136, "600 K": -136, "900 K": -70}, "with_a_coefficient_of_at_least_100_microvolt_per_K": {"highest_power_factor_over_relaxation_time_1e10_W_per_m_K2_s": {"900 K": 7.5}, "doping_at_that_power_factor_per_cm3": {"900 K": 4e+19}, "seebeck_coefficient_at_that_power_factor_microvolt_per_K": {"900 K": -133}}, "gap_of_these_bands_eV": 1.07}, "ground_state": {"method": "r²SCAN", "program": "dft", "energy_above_hull_meV_per_atom": 5, "magnetic_order": "none"}, "notes_on_the_results": {"notes": ["The bands have a gap of 1.07 eV, against a gap of 1.07 eV without spin–orbit coupling.", "Within 0.3 eV of their bottom, the conduction bands have minima at Γ (one valley).", "The undoped values hang on the gap, and the coefficient above all on the assumption that electrons and holes have the same relaxation time. At 600 and 900 K they hold only for a perfect crystal, since a real one's defects can outnumber so few carriers. At 600 K the coefficient can be tens of μV/K off, since the sums count no state over 18 kT from the Fermi level. At 300 K the gap is too wide for the sums to give them.", "A null Seebeck coefficient at one doping is where the Fermi level would lie over 0.5 eV beyond the gap, which wasn't calculated.", "The highest power factor is sought among the dopings of 10¹⁷ to 10²¹ per cm³ that give the coefficient the carriers' own sign, and leave the Fermi level within 0.5 eV of the gap. At 900 K it is still rising at one of those limits. At 900 K its coefficient is under 100 μV/K in size, so the carriers' own conduction of heat would leave a poor thermoelectric."], "on_the_method": {"known_error": "In our only tests with gaps over 1 eV in r²SCAN, on three oxides and TiCoSb, whose gaps reach 2.2 eV, it fell short of all 14 measured coefficients, typically by a third."}}, "run_times": {"this_property": ["r²SCAN+SOC single point with band energies, 4 runs (8 atoms, 60 k-points): from 12 s (bands at 14 k-points) to 49 s (bands at 185 k-points) on 16 vCPUs (AMD EPYC), summing to 2.1 min.", "BoltzTraP2, band interpolation and Boltzmann transport (8 atoms, 12 bands, 415 irreducible k-points): 27 s on 4 vCPUs (AMD EPYC).", "BoltzTraP2, band interpolation and search for valleys (8 atoms, 12 bands, 415 irreducible k-points): 24 s on 4 vCPUs (AMD EPYC).", "Together these used 37 vCPU-minutes."]}}